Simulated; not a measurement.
{"formula": "SmAuAs2", "space_group": "Pnma", "property": "plasma frequency and Fermi velocity", "method": {"name": "r²SCAN", "program": "Our DFT code and BoltzTraP2 26.3.1", "known_error": "In our tests on 28 metals, its plasma frequencies missed the measured ones by 13% in the median and were mostly too high, most of all in the magnets Fe and FeSn, at 1.7 and 2.6 times the measured."}, "notes": ["BoltzTraP2 interpolated the bands from 808 irreducible k-points. The sums over the Fermi surface are at 300 K, without spin–orbit coupling. The plasma frequency is Drude's, unscreened. All electrons are taken to have one mean free path λ, which isn't calculated. Correlations that make electrons heavier are left out.", "The remaining notes are on the crystal's structure and ground state.", "Sm is calculated as trivalent, with its 4f electrons held in the core, so their moment and levels are left out. Its PAW file is pslibrary's, regenerated with an added f projector that was set by agreement with VASP.", "The ground state's values with spin–orbit coupling are our DFT code's without it, plus the changes that VASP finds in r²SCAN, since our DFT code can't add it with our PAW files that hold 4f electrons in the core."], "structure": {"cell": {"a": 20.801, "b": 4.009, "c": 4.1}, "sites": [["Sm", "4c", 0.1164, 0.25, 0.225], ["Au", "4c", 0.2443, 0.25, 0.6618], ["As", "4c", 0.0023, 0.25, 0.6979], ["As", "4c", 0.3427, 0.25, 0.2327]], "relaxed_in": "r²SCAN", "starting_structure": "a calculated one from the Materials Project"}, "values": {"plasma_frequency_eV": 2.36, "rms_fermi_velocity_1e5_m_per_s": 6.47, "resistivity_times_mean_free_path_1e-16_ohm_m2": 60.7, "lowest_plasma_frequency_eV": 1.09, "highest_plasma_frequency_eV": 3.3, "resistivity_times_mean_free_path_along_best_axis_1e-16_ohm_m2": 33.2, "resistivity_times_mean_free_path_along_worst_axis_1e-16_ohm_m2": 247}, "ground_state": {"method": "r²SCAN", "program": "our DFT code", "energy_above_hull_meV_per_atom": 56, "magnetic_order_without_4f_moments": "none"}, "notes_on_the_results": {"notes": ["The plasma frequency is 3.30 eV along b, 2.17 along c and 1.09 along a, with a root mean square of 2.36. On their own k-mesh, these sums have 0.11 states per eV and atom at the Fermi level.", "The resistivity times λ is 33.2 × 10⁻¹⁶ Ω m² along b, 65.4 along c and 247 along a, with a harmonic mean of 60.7."]}, "run_times": {"this_property": ["Our DFT code, r²SCAN single point with band energies, 7 runs (16 atoms, 128 k-points): from 22 s (bands at 320 k-points) to 53 s (bands at 808 k-points) on 16 vCPUs, summing to 3.5 min.", "BoltzTraP2, band interpolation and Boltzmann transport, 4 runs (16 atoms): from 4 s (7 bands, 60 irreducible k-points) to 6 s (8 bands, 808 irreducible k-points) on 4 vCPUs (AMD EPYC), summing to 20 s.", "Together these used 58 vCPU-minutes."]}}